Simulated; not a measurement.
{"series": "AlN with n Lu on cation sites, in a cell of 48 formula units, as a film at -3% strain", "what_changes": "the number n", "about": "These values are gathered from the members' own records, and the series may have further members that aren't given here. A pair of members is compared in the methods that have both. The methods disagree on it if two put it in opposite orders, each by more than any stated margin, and it's otherwise too close to tell if one is within that margin. Signs are counted likewise. A percentage is null where the mean size is within the margin. Agreement between methods doesn't show that they're right.", "quantities": [{"quantity": "the wurtzite phase's gap, in eV", "methods_and_checks": ["DFT, from structures that the learned potential PET-MAD proposed. Each semilocal functional has its own relaxations, and any other method is a single point on those of r²SCAN+rVV10. A film is a bulk cell, strained from its own composition's stress-free wurtzite phase. The gap counts a defect's level. The nearest checks against measurements follow. The HSE06 gap, against AlScN, AlBN, AlYN and ZnMgO films: 12% off on 13 values (mark 10%); the changes are 39% off; 7 of 8 go the right way. This missed our marks."], "members": [{"member": "n = 0 (Al48N48)", "r²SCAN+rVV10": 5.31, "r²SCAN": 5.32, "PBEsol": 4.49, "LDA": 4.72, "HSE06": 6.08, "G₀W₀@r²SCAN": 6.89}, {"member": "n = 4 (Al44Lu4N48)", "r²SCAN+rVV10": 4.66, "r²SCAN": 4.67, "PBEsol": 3.94, "LDA": 4.2, "HSE06": 5.44}, {"member": "n = 8 (Al40Lu8N48)", "r²SCAN+rVV10": 4.3, "r²SCAN": 4.32, "PBEsol": 3.63, "LDA": 3.87, "HSE06": 5.07}, {"member": "n = 16 (Al32Lu16N48)", "r²SCAN+rVV10": 3.69, "r²SCAN": 3.71, "PBEsol": 3.15, "LDA": 3.27, "HSE06": 4.45}], "agreement": {"margin": 0.03, "all methods": {"on_each_member's_sign": {"agree": 4, "disagree": 0}, "on_each_pair's_order": {"agree": 6, "disagree": 0}}, "r²SCAN against r²SCAN+rVV10": {"on_each_member's_sign": {"agree": 4, "disagree": 0}, "on_each_pair's_order": {"agree": 6, "disagree": 0}, "mean_difference": 0.015, "mean_absolute_difference_as_percent_of_the_mean_size": 0.3, "mean_absolute_difference_in_changes_between_members_as_percent_of_their_mean_size": 0.8}, "PBEsol against r²SCAN+rVV10": {"on_each_member's_sign": {"agree": 4, "disagree": 0}, "on_each_pair's_order": {"agree": 6, "disagree": 0}, "mean_difference": -0.687, "mean_absolute_difference_as_percent_of_the_mean_size": 15.3, "mean_absolute_difference_in_changes_between_members_as_percent_of_their_mean_size": 17.0}, "LDA against r²SCAN+rVV10": {"on_each_member's_sign": {"agree": 4, "disagree": 0}, "on_each_pair's_order": {"agree": 6, "disagree": 0}, "mean_difference": -0.475, "mean_absolute_difference_as_percent_of_the_mean_size": 10.6, "mean_absolute_difference_in_changes_between_members_as_percent_of_their_mean_size": 10.3}, "HSE06 against r²SCAN+rVV10": {"on_each_member's_sign": {"agree": 4, "disagree": 0}, "on_each_pair's_order": {"agree": 6, "disagree": 0}, "mean_difference": 0.77, "mean_absolute_difference_as_percent_of_the_mean_size": 17.1, "mean_absolute_difference_in_changes_between_members_as_percent_of_their_mean_size": 1.1}}}, {"quantity": "the barrier to uniform reversal by the layered hexagonal structure, in meV per formula unit", "methods_and_checks": ["DFT, from structures that the learned potential PET-MAD proposed. Each semilocal functional has its own relaxations, and any other method is a single point on those of r²SCAN+rVV10. A film is a bulk cell, strained from its own composition's stress-free wurtzite phase. A barrier is its top over the starting state, so it leaves out the larger climb from any lower structure on the way. Barriers have no measured values. The nearest checks against measurements follow, for r²SCAN+rVV10. The steepest slope of a uniform reversal's energy against its polarisation, in stress-free cells, against alloy films' coercive fields: 4.0 times as large on 9 values (mark 50%). This missed our marks. In clamped AlScN it's 6 times. Films switch by nuclei and moving walls. That slope's relative changes, against those of coercive fields: the changes are 39% off; 12 of 14 go the right way. This met our marks."], "members": [{"member": "n = 0 (Al48N48)", "r²SCAN+rVV10": 707.7, "r²SCAN": 707.1, "PBEsol": 664.0, "LDA": 685.1, "HSE06": 700.5, "RPA@r²SCAN": 699.9}, {"member": "n = 4 (Al44Lu4N48)", "r²SCAN+rVV10": 661.7, "r²SCAN": 659.3, "PBEsol": 618.7, "LDA": 638.6, "HSE06": 657.7}, {"member": "n = 8 (Al40Lu8N48)", "r²SCAN+rVV10": 618.0, "r²SCAN": 612.8, "PBEsol": 578.2, "LDA": 596.0, "HSE06": 614.5}, {"member": "n = 16 (Al32Lu16N48)", "r²SCAN+rVV10": 531.3, "r²SCAN": 526.3, "PBEsol": 495.1, "LDA": 508.1, "HSE06": 532.1}], "agreement": {"margin": 2.0, "all methods": {"on_each_member's_sign": {"agree": 4, "disagree": 0}, "on_each_pair's_order": {"agree": 6, "disagree": 0}}, "r²SCAN against r²SCAN+rVV10": {"on_each_member's_sign": {"agree": 4, "disagree": 0}, "on_each_pair's_order": {"agree": 6, "disagree": 0}, "mean_difference": -3.3, "mean_absolute_difference_as_percent_of_the_mean_size": 0.5, "mean_absolute_difference_in_changes_between_members_as_percent_of_their_mean_size": 2.9}, "PBEsol against r²SCAN+rVV10": {"on_each_member's_sign": {"agree": 4, "disagree": 0}, "on_each_pair's_order": {"agree": 6, "disagree": 0}, "mean_difference": -40.7, "mean_absolute_difference_as_percent_of_the_mean_size": 6.5, "mean_absolute_difference_in_changes_between_members_as_percent_of_their_mean_size": 4.5}, "LDA against r²SCAN+rVV10": {"on_each_member's_sign": {"agree": 4, "disagree": 0}, "on_each_pair's_order": {"agree": 6, "disagree": 0}, "mean_difference": -22.7, "mean_absolute_difference_as_percent_of_the_mean_size": 3.6, "mean_absolute_difference_in_changes_between_members_as_percent_of_their_mean_size": 0.7}, "HSE06 against r²SCAN+rVV10": {"on_each_member's_sign": {"agree": 4, "disagree": 0}, "on_each_pair's_order": {"agree": 6, "disagree": 0}, "mean_difference": -3.47, "mean_absolute_difference_as_percent_of_the_mean_size": 0.6, "mean_absolute_difference_in_changes_between_members_as_percent_of_their_mean_size": 4.3}}}, {"quantity": "the barrier on the lowest free path found, in meV per formula unit", "methods_and_checks": ["DFT, from structures that the learned potential PET-MAD proposed. Each semilocal functional has its own relaxations, and any other method is a single point on those of r²SCAN+rVV10. A film is a bulk cell, strained from its own composition's stress-free wurtzite phase. A barrier is its top over the starting state, so it leaves out the larger climb from any lower structure on the way. On a free path the rows of atoms needn't reverse in step, so its barrier depends on the cell's size. The main method is r²SCAN+rVV10. The other methods have only the saddle that is highest in the main one. Barriers have no measured values. The nearest checks against measurements follow, for r²SCAN+rVV10. The steepest slope of a uniform reversal's energy against its polarisation, in stress-free cells, against alloy films' coercive fields: 4.0 times as large on 9 values (mark 50%). This missed our marks. In clamped AlScN it's 6 times. Films switch by nuclei and moving walls. That slope's relative changes, against those of coercive fields: the changes are 39% off; 12 of 14 go the right way. This met our marks."], "members": [{"member": "n = 0 (Al48N48)", "r²SCAN+rVV10": 110.5, "r²SCAN": 105.8, "PBEsol": 108.6, "LDA": 113.0, "HSE06": 106.9}, {"member": "n = 4 (Al44Lu4N48)", "r²SCAN+rVV10": 83.4, "r²SCAN": 78.1, "PBEsol": 83.0, "LDA": 87.3, "HSE06": 77.2}, {"member": "n = 8 (Al40Lu8N48)", "r²SCAN+rVV10": 83.6, "r²SCAN": 78.8, "PBEsol": 81.6, "LDA": 85.8, "HSE06": 76.9}, {"member": "n = 16 (Al32Lu16N48)", "r²SCAN+rVV10": 49.7, "r²SCAN": 42.9, "PBEsol": 50.6, "LDA": 56.2, "HSE06": 35.0}], "agreement": {"margin": 2.0, "all methods": {"on_each_member's_sign": {"agree": 4, "disagree": 0}, "on_each_pair's_order": {"agree": 5, "disagree": 0, "too_close_to_tell": 1}}, "r²SCAN against r²SCAN+rVV10": {"on_each_member's_sign": {"agree": 4, "disagree": 0}, "on_each_pair's_order": {"agree": 5, "disagree": 0, "too_close_to_tell": 1}, "mean_difference": -5.4, "mean_absolute_difference_as_percent_of_the_mean_size": 6.6, "mean_absolute_difference_in_changes_between_members_as_percent_of_their_mean_size": 3.7}, "PBEsol against r²SCAN+rVV10": {"on_each_member's_sign": {"agree": 4, "disagree": 0}, "on_each_pair's_order": {"agree": 5, "disagree": 0, "too_close_to_tell": 1}, "mean_difference": -0.85, "mean_absolute_difference_as_percent_of_the_mean_size": 1.6, "mean_absolute_difference_in_changes_between_members_as_percent_of_their_mean_size": 5.6}, "LDA against r²SCAN+rVV10": {"on_each_member's_sign": {"agree": 4, "disagree": 0}, "on_each_pair's_order": {"agree": 5, "disagree": 0, "too_close_to_tell": 1}, "mean_difference": 3.77, "mean_absolute_difference_as_percent_of_the_mean_size": 4.6, "mean_absolute_difference_in_changes_between_members_as_percent_of_their_mean_size": 7.8}, "HSE06 against r²SCAN+rVV10": {"on_each_member's_sign": {"agree": 4, "disagree": 0}, "on_each_pair's_order": {"agree": 5, "disagree": 0, "too_close_to_tell": 1}, "mean_difference": -7.8, "mean_absolute_difference_as_percent_of_the_mean_size": 9.5, "mean_absolute_difference_in_changes_between_members_as_percent_of_their_mean_size": 18.5}}}, {"quantity": "the polarisation that reverses by the layered hexagonal structure, in μC/cm²", "methods_and_checks": ["DFT, from structures that the learned potential PET-MAD proposed. Each semilocal functional has its own relaxations, and any other method is a single point on those of r²SCAN+rVV10. A film is a bulk cell, strained from its own composition's stress-free wurtzite phase. The nearest checks against measurements follow, for r²SCAN+rVV10. The polarisation, against the remanent one of AlScN, AlBN, AlYN, AlGdN, GaScN and ZnMgO films: 7% off on 15 values (mark 10%); the changes are 37% off; 6 of 6 go the right way. This met our marks."], "members": [{"member": "n = 0 (Al48N48)", "r²SCAN+rVV10": 149.8, "r²SCAN": 149.4, "PBEsol": 149.0, "LDA": 151.7}, {"member": "n = 4 (Al44Lu4N48)", "r²SCAN+rVV10": 143.6, "r²SCAN": 143.1, "PBEsol": 142.8, "LDA": 145.3}, {"member": "n = 8 (Al40Lu8N48)", "r²SCAN+rVV10": 137.9, "r²SCAN": 137.4, "PBEsol": 137.2, "LDA": 139.5}, {"member": "n = 16 (Al32Lu16N48)", "r²SCAN+rVV10": 126.2, "r²SCAN": 125.9, "PBEsol": 125.4, "LDA": 127.5}], "agreement": {"margin": 0.3, "all methods": {"on_each_member's_sign": {"agree": 4, "disagree": 0}, "on_each_pair's_order": {"agree": 6, "disagree": 0}}, "r²SCAN against r²SCAN+rVV10": {"on_each_member's_sign": {"agree": 4, "disagree": 0}, "on_each_pair's_order": {"agree": 6, "disagree": 0}, "mean_difference": -0.425, "mean_absolute_difference_as_percent_of_the_mean_size": 0.3, "mean_absolute_difference_in_changes_between_members_as_percent_of_their_mean_size": 0.9}, "PBEsol against r²SCAN+rVV10": {"on_each_member's_sign": {"agree": 4, "disagree": 0}, "on_each_pair's_order": {"agree": 6, "disagree": 0}, "mean_difference": -0.775, "mean_absolute_difference_as_percent_of_the_mean_size": 0.6, "mean_absolute_difference_in_changes_between_members_as_percent_of_their_mean_size": 0.4}, "LDA against r²SCAN+rVV10": {"on_each_member's_sign": {"agree": 4, "disagree": 0}, "on_each_pair's_order": {"agree": 6, "disagree": 0}, "mean_difference": 1.62, "mean_absolute_difference_as_percent_of_the_mean_size": 1.2, "mean_absolute_difference_in_changes_between_members_as_percent_of_their_mean_size": 2.5}}}]}